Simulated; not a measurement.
{"formula": "Cu3NbTe3Se", "space_group": "R3m", "property": "surface energy and band edges", "of": {"face": "(1 0 -1 1)", "terminations": ["Te, with Se at 0.15 Å beneath it as cut", "Cu, with 2 Te at 1.41 Å beneath it as cut"]}, "method": {"name": "r²SCAN+rVV10 on a slab", "program": "dft"}, "notes": ["The slab's two sides differ, so its energy and stress are their means, and any pair of numbers is in the order of the terminations.", "The slab is bare and stoichiometric. A learned potential (PET-OMat) chose its cut.", "The values leave out spin–orbit coupling.", "The remaining notes are on the crystal's structure and ground state.", "r²SCAN+rVV10 puts Cu's and Ag's filled d levels too high, so such a compound's gap is typically 0.6 to 1.1 eV too narrow, and can close."], "caution": "Some of these results are doubtful; see the notes after them.", "structure": {"cell": {"a": 8.211, "c": 10.215}, "sites": [["Cu", "9b", 0.1641, 0.8359, 0], ["Nb", "3a", 0, 0, 0.1675], ["Te", "9b", 0.1757, 0.8243, 0.2538], ["Se", "3a", 0, 0, 0.9278]], "relaxed_in": "r²SCAN+rVV10", "starting_structure": "a calculated one from the Open Quantum Materials Database", "slab": {"atoms": 32, "thickness_A": 23.3, "surface_cell": {"a": 5.84, "b": 5.84, "gamma": 90.6}}}, "values": {"mean_surface_energy_J_per_m2": null, "ionisation_energy_eV": null, "electron_affinity_eV": null}, "ground_state": {"method": "r²SCAN+rVV10", "program": "dft", "energy_above_hull_meV_per_atom": 2, "magnetic_order": "none"}, "notes_on_the_results": {"notes": ["As cut, the slab seems to have an electric field inside, from a polar cut or from charge that passes between its sides, and it wasn't relaxed. Another termination of this face needn't have one. Such a field tilts a slab's levels, and makes its energy depend on its thickness. So its figures are unreliable, and none is given as a value.", "The cut breaks 2.9 Cu–Se (2.45 Å) and 2.9 Cu–Te (2.60 Å) bonds per nm², besides 2.9 Cu–Nb (2.89 Å) contacts, for the two new faces together."], "on_the_method": {"known_error": "None applies, since it gives no value."}}, "run_times": {"this_property": ["The learned potential PET-OMat, first guess at the structure, which DFT may not use (8 atoms): 10 s on 4 vCPUs (AMD EPYC).", "The learned potential PET-OMat, screening and relaxations of candidate slabs, 3 runs (at most 128 atoms): from 44 s (1 face) to 4.8 min (12 faces) on 16 vCPUs (AMD EPYC), summing to 6.8 min.", "r²SCAN+rVV10 single point, 15 runs: from 14 s (48 atoms, 4 k-points, cell with vacuum) to 3.4 min (32 atoms, 100 k-points, cell with vacuum) on 16 vCPUs, summing to 16 min.", "r²SCAN+rVV10 single point, 6 runs: from 18 s (8 atoms, 72 k-points) to 46 s (24 atoms, 9 k-points, cell with vacuum) on 4 vCPUs (Intel Xeon), summing to 3.1 min.", "r²SCAN+rVV10 relaxation in a fixed cell, 7 runs (cell with vacuum): from 22 s (24 atoms, 4 k-points, 5 steps) to 2.5 min (64 atoms, 4 k-points, 6 steps) on 16 vCPUs (Intel Xeon), summing to 6.8 min.", "r²SCAN+rVV10 single point with band energies, 3 runs (cell with vacuum): from 57 s (40 atoms, 12 k-points, bands at 29 k-points) to 6.1 min (64 atoms, 16 k-points, bands at 16 k-points) on 16 vCPUs, summing to 8.3 min.", "r²SCAN+rVV10 single point with band energies, 2 runs (8 atoms, bands at 1 k-point): 10 s (32 k-points) and 16 s (108 k-points) on 4 vCPUs (Intel Xeon).", "HSE06 single point with band energies (8 atoms, 108 k-points, bands at 3 k-points): 56 s on 16 vCPUs (AMD EPYC).", "HSE06 single point, 3 runs (cell with vacuum): from 2.1 min (24 atoms, 9 k-points) to 3.5 min (48 atoms, 4 k-points) on 16 vCPUs (Intel Xeon), summing to 8.1 min.", "Together these used 13 vCPU-hours.", "These runs were for 4 cuts of its faces together."]}}